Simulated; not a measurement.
{"fragment": "Mo(N(CH3)2)4(NH2)", "formula": "MoC8H26N5", "face": "β-Mo₂N(001)", "about": "Part of a network of reactions for the thermal atomic layer deposition of Mo2N on itself. The slab was cut from the crystal at rev-vdW-DF2's lattice (a = 4.244, c = 7.987 Å), and is 10.3 Å thick, with its lowest 67% of atoms held and Mo and N outermost. In rev-vdW-DF2 it had the lowest surface energy of 12 endings with the film's own formula, of 8 low-index faces that aren't polar, each in its smallest cell. In rev-vdW-DF2's tests of this slab with Cl, CO and an adatom, a finer k-mesh than the energies' moved an energy of adsorption by up to 0.03 eV (1.3%), a wider cell (where the site was the same) by 0.01 eV (0.4%), and more held layers by 0.01 eV (0.6%), where the percentages are of those energies' mean size. In rev-vdW-DF2 3.5% of the bulk crystal's phonon modes are imaginary, down to 125i cm⁻¹, so it may distort, though this slab didn't. By that functional's static energies this ending would take up more N wherever the film is stable, so a lone fragment here binds to a face that would probably be partly covered. Vibrations are taken on a rigid slab, so by the reduced mass the stretch of a bond to one of its N, other than H's, can be a quarter or more too low. The film is taken to be this form of the crystal, though it may grow in another, or be amorphous.", "method": "Plane-wave PAW DFT. rev-vdW-DF2 made the structures and vibrations, from starts that learned potentials proposed, and r²SCAN+rVV10, optB88-vdW and RPBE are single points on those structures. optB88-vdW is close kin to rev-vdW-DF2, so their agreement shows little, and RPBE has no dispersion, so it binds large fragments too weakly. A star marks what is adsorbed. Each fragment is alone in its cell on a clean face, where a film that grows is crowded and rough. Energies are electronic, with no zero-point energy unless they say so. The slab is Mo108N54, with its lowest 108 atoms held, in a cell of 1.62 nm² by 30 Å, with a dipole correction. Its k-mesh is 2×2 shifted for structures and 2×2 shifted for energies, which are extrapolated from a Gaussian smearing of 0.2 eV. Each energy had a search for lower electronic states. rev-vdW-DF2's also tested for a magnet, and the other methods have spin only where it found one. Free molecules and solids were relaxed in rev-vdW-DF2 too, in cells and meshes of their own, and each method has one cutoff for them and the slab. Atoms count as bonded within 1.22 times the sum of their covalent radii plus 0.1 Å, and hollows of different stacking aren't told apart. Wavenumbers are with the slab held still, so by the reduced mass the stretch of a bond to one of its atoms is too low, by up to about half where that atom is much the lighter.", "search": "The learned potential PET-MAD relaxed 112 starts, which were made by docking it at random sites. It then tried 96 changes to the lowest. Another learned potential relaxed 144 more starts. DFT relaxed 4 of the proposed structures.", "known_errors": ["Against 9 binding energies of H, O and small molecules on Ru, Rh and Ir, derived from measurements, the mean absolute error was 0.33 eV (29% of the mean size) in rev-vdW-DF2, 0.49 (43%) in r²SCAN+rVV10, 0.33 (29%) in optB88-vdW and 0.29 (25%) in RPBE. In rev-vdW-DF2, all of them were too strong. RPBE's error is mostly that of NH₃ and two alkanes, which it binds too weakly or not at all. In rev-vdW-DF2, 7 differences between them of over 0.2 eV (0.61 on average) were 25% off, and 100% had the right sign. So rev-vdW-DF2 missed our pass mark (0.2 eV and 25%, with differences under 50% off and 85% right in sign). Trends between faces are barely tested. No measured case had a halogen, a precursor or a large ligand, or was on Mo or a compound.", "In all 26 whole reactions that were checked against tabulated enthalpies (of metal halides, carbonyls and RuO₄), all four methods put the way from the gaseous precursor to the film too far uphill, by a mean 1.6 to 1.9 eV a molecule (47% to 57% of the mean size). Their spread doesn't show this error, and how it's shared among the steps is unknown.", "A random 75 early fragments were searched again, about three times as hard and from another seed. In rev-vdW-DF2 that found a state over 0.1 eV lower (3% of a mean formation energy) in 6 of them, by at most 0.8 eV. The larger ones among them had had about 50 to 65 starts on PET-MAD, where later ones have 112."], "first_starts_that_became_something_else_on_PET-MAD": {"Mo(N(CH3)2)3(NH2)* + N(CH3)2*": 34, "Mo(N(CH3)2)4* + NH2*": 6, "Mo(N(CH3)2)2(NH2)* + 2 N(CH3)2*": 3, "Mo(N(CH3)2)3* + N(CH3)2* + NH2*": 1}, "formation_energy_eV": {"reaction": "Mo(solid) + 8 CH4(g) + 5 NH3(g) → Mo(N(CH3)2)4(NH2)* + 10.5 H2(g)", "rev-vdW-DF2": 3.99, "r²SCAN+rVV10": 4.05, "optB88-vdW": 3.52, "RPBE": 10.03, "range": "6.51 eV, 121% of their mean size (0.53 eV without RPBE)", "signs": "agree"}, "in_rev-vdW-DF2": {"bonded": "Mo to 4 Mo; N to 1 Mo (×4)", "bonds_to_the_slab_Å": {"Mo1–Mo(s)": [2.81, 2.98, 2.99, 3.03], "N6–Mo(s)": [2.17], "N15–Mo(s)": [2.2], "N24–Mo(s)": [2.17], "N38–Mo(s)": [2.13]}, "own_bonds_Å": {"Mo1–N6": 2.4, "C2–N6": 1.47, "N6–C7": 1.47, "Mo1–N15": 2.19, "C11–N15": 1.47, "N15–C16": 1.48, "Mo1–N24": 2.54, "C20–N24": 1.47, "N24–C25": 1.46, "Mo1–N33": 2.05, "C29–N33": 1.45, "N33–C34": 1.45, "Mo1–N38": 2.13}, "bader_charge_e": -1.07, "bader_charges_e": {"Mo1": 1.41, "C2": 0.32, "N6": -1.07, "C7": 0.28, "C11": 0.3, "N15": -1.05, "C16": 0.3, "C20": 0.26, "N24": -1.04, "C25": 0.33, "C29": 0.35, "N33": -1.03, "C34": 0.35, "N38": -1.16}, "work_function_eV": {"clean": 4.16, "with_it": 3.38}, "d_band_centre_of_the_bonded_atoms_when_clean_eV": -0.31, "moment_of_the_cell_μB": 0.88, "largest_move_of_a_slab_atom_Å": 0.15, "wavenumbers_cm-1": "62 65 82 92 105 111 121 142 144 157 163 177 190 200 212 235 240 247 259 262 270 275 284 289 301 310 323 328 351 379 390 394 420 432 483 492 494 496 522 532 538 556 601 688 754 883 885 899 941 980 985 991 1024 1033 1044 1053 1054 1061 1068 1080 1090 1094 1100 1109 1132 1153 1158 1172 1206 1338 1345 1352 1367 1368 1375 1381 1393 1400 1403 1405 1413 1418 1418 1427 1430 1434 1441 1442 1447 1451 1464 1495 1499 1540 2560 2669 2752 2778 2821 2824 2831 2833 2836 2840 2850 2863 2869 2898 2904 2905 2924 2930 3063 3063 3080 3085 3169 3186 3377 3437", "poses_and_their_eV_above_it_on_the_structures_mesh": [["Mo to 4 Mo; N to 1 Mo (×4)", 0.0], ["Mo to 4 Mo and 1 N; N to 1 Mo (×4)", 0.23], ["Mo to 4 Mo and 1 N; N to 1 Mo (×4); H to 1 Mo", 0.34]], "structure_Å": "Mo1 0.00 0.00 1.90; C2 1.08 2.86 2.68; H3 1.62 3.67 2.11; H4 1.77 2.04 2.87; H5 0.81 3.31 3.65; N6 -0.11 2.40 1.96; C7 -1.09 3.46 2.23; H8 -1.38 3.51 3.30; H9 -0.64 4.45 1.99; H10 -2.06 3.36 1.70; C11 -2.97 0.86 2.59; H12 -2.64 1.83 2.25; H13 -2.91 0.82 3.69; H14 -4.04 0.73 2.31; N15 -2.18 -0.23 1.98; C16 -2.73 -1.43 2.63; H17 -3.83 -1.44 2.52; H18 -2.50 -1.43 3.71; H19 -2.37 -2.36 2.18; C20 3.51 0.83 2.33; H21 4.54 0.51 2.05; H22 3.51 0.96 3.43; H23 3.32 1.84 1.91; N24 2.53 -0.18 1.89; C25 3.12 -1.41 2.42; H26 3.30 -1.34 3.51; H27 4.15 -1.58 1.97; H28 2.55 -2.32 2.22; C29 -0.45 1.06 4.82; H30 -1.19 0.62 5.53; H31 0.35 1.52 5.45; H32 -0.94 1.85 4.26; N33 0.10 0.04 3.95; C34 0.68 -1.00 4.78; H35 -0.08 -1.44 5.46; H36 1.48 -0.59 5.43; H37 1.11 -1.81 4.20; N38 0.08 -2.13 1.97; H39 0.94 -2.57 2.32; H40 -0.68 -2.58 2.48; Mo(s) -2.09 -0.17 -0.22; Mo(s) 2.14 -0.15 -0.24; Mo(s) 0.00 -2.16 -0.16; Mo(s) 0.01 1.92 -0.15"}, "doubts": ["Some of these results are doubtful; see the notes after them."], "notes_on_the_results": {"doubts": ["It has a moment in r²SCAN+rVV10 that differs from rev-vdW-DF2's by over 2 μB, so that energy may include the slab's own magnetism."]}, "run_times": ["a search for a fragment's poses with the learned potential PET-MAD (202 atoms): 3,768 s on 16 vCPUs (AMD EPYC).", "relaxations with a learned potential, and not DFT (202 atoms): 72 s on one shared H100.", "rev-vdW-DF2 relaxation of a slab, 4 runs (162 to 202 atoms): 446 to 1,468 s each on 16 vCPUs (AMD EPYC, Intel Xeon).", "a run of the DFT code that needed more memory (202 atoms): 2,962 s on 16 vCPUs (AMD EPYC).", "rev-vdW-DF2 relaxation of a slab (202 atoms): 1,930 s on 32 vCPUs (AMD EPYC).", "rev-vdW-DF2 single point on a slab, with a search for lower electronic states, 3 runs (162 to 202 atoms): 199 to 755 s each on 16 vCPUs (AMD EPYC, Intel Xeon).", "r²SCAN+rVV10 single point on a slab, with a search for lower electronic states, 2 runs (162 to 202 atoms): 519 to 1,495 s each on 16 vCPUs (AMD EPYC, Intel Xeon).", "optB88-vdW single point on a slab, with a search for lower electronic states, 2 runs (162 to 202 atoms): 121 to 488 s each on 16 vCPUs (AMD EPYC).", "RPBE single point on a slab, with a search for lower electronic states, 2 runs (162 to 202 atoms): 101 to 576 s each on 16 vCPUs (AMD EPYC, Intel Xeon).", "rev-vdW-DF2 force constants of an adsorbate by finite differences in the DFT code, 7 runs (202 atoms): 3,414 to 13,471 s each on 16 vCPUs (AMD EPYC, Intel Xeon)."]}